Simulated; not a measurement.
{"formula": "GdF3", "space_group": "Pnma", "property": "Bader charges", "method": {"name": "r²SCAN, with Bader's analysis of the density", "program": "our DFT code", "known_error": "In our tests on over 100 crystals, our DFT code's and VASP's mean charges of an element differed by 0.01 e in the median, and by about 0.3 e at most, in perchlorates, where our DFT code's match a calculation with all the electrons."}, "notes": ["A Bader charge is not an oxidation state: in a salt it's usually smaller, and in an alloy it also counts how the atoms share the space.", "Our own script averages the atoms' charges, and gives any maximum of the density on a bond between two like atoms of a non-metal or metalloid to those atoms.", "The remaining notes are on the crystal's structure and ground state.", "The gap of a halide in r²SCAN is typically 25 to 35% too narrow, by our tests.", "r²SCAN can choose the wrong magnetic order, or give one to a crystal that really has none."], "caution": "The crystal's structure or ground state is in some doubt; see the notes after the results.", "structure": {"cell": {"a": 6.561, "b": 6.982, "c": 4.387}, "sites": [["Gd", "4c", 0.1314, 0.25, 0.0647], ["F", "4c", 0.4798, 0.25, 0.9199], ["F", "8d", 0.1653, 0.564, 0.8878]], "relaxed_in": "r²SCAN", "starting_structure": "a calculated one from the Open Quantum Materials Database"}, "values": {"mean_charges_e": {"Gd": 2.38, "F": -0.79}, "mean_basin_volumes_Å3": {"Gd": 13.4, "F": 12.3}}, "ground_state": {"method": "r²SCAN", "program": "our DFT code", "energy_above_hull_meV_per_atom": 0, "magnetic_order": "ferromagnetic", "kind_of_order_is_decided_in_this_method": false}, "notes_on_the_results": {"notes": ["The remaining notes are on the crystal's structure and ground state.", "The magnetic order is undecided, since the lowest states are too close to rank with confidence.", "The gap depends on the order: in r²SCAN and on the same k-points, another state, with opposed spins and no net moment, has a gap that is 0.13 eV wider."]}, "run_times": {"this_property": ["Our DFT code, r²SCAN single point with Bader charges (16 atoms, 180 k-points, spin-polarised): 30 s on 16 vCPUs (AMD EPYC)."]}}